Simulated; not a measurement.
{"step": "Rh(acac)(cod)* + O* → Rh(cod)* + CH3C(O)2CHC(CH3)O*", "covered_by": "O*, 8 in the cell, or 5.1 a nm²", "abbreviations": {"acac": "acetylacetonate, C5H7O2", "cod": "1,5-cyclooctadiene, C8H12"}, "face": "Rh(111)", "about": "Part of a network of reactions for the thermal atomic layer deposition of Rh on itself. The slab was cut from the crystal at rev-vdW-DF2's lattice (a = 3.811 Å), and is 6.6 Å thick, with its lowest 50% of atoms held. In rev-vdW-DF2's tests of this slab with Cl, CO and an adatom, a finer k-mesh than the energies' moved an energy of adsorption by up to 0.01 eV (0.6%), a wider cell (where the site was the same) by 0.04 eV (2.1%), and more held layers by 0.06 eV (3.0%), where the percentages are of those energies' mean size. The clean slab has no moment in rev-vdW-DF2, but r²SCAN+rVV10 has a magnetic state that is 3 meV an atom lower, which isn't used.", "method": "Plane-wave PAW DFT in our DFT code. rev-vdW-DF2 made the structures and vibrations, from starts that learned potentials proposed, and r²SCAN+rVV10, optB88-vdW and RPBE are single points on those structures. optB88-vdW is close kin to rev-vdW-DF2, so their agreement shows little. RPBE has no dispersion, so it binds large fragments too weakly, to the slab and to each other. A star marks what is adsorbed. Energies are electronic, with no zero-point energy unless they say so. PET-MAD ran with D3 dispersion. The slab is Rh100, with its lowest 50 atoms held, in a cell of 1.57 nm² by 25 Å, with a dipole correction. Its k-mesh is 2×2 shifted for structures and 3×3 for energies, which are extrapolated from a Gaussian smearing of 0.2 eV. Each energy had a search for lower electronic states. rev-vdW-DF2's also tested for a magnet, and the other methods have spin only where it found one. In a bond or a structure the slab's atoms are marked (s) and the layer's (l), and z is from the slab's highest atom under the layer alone. Atoms count as bonded within 1.22 times the sum of their covalent radii plus 0.1 Å, and hollows of different stacking aren't told apart. Wavenumbers are with the slab held still, so by the reduced mass the stretch of a bond to one of its atoms is too low, by up to about half where that atom is much the lighter. The layer is held still too, so the stretch of a heavy atom's bond to one of its light atoms can be several times too low. The layer's copies are spectators, and whatever the equation names is added to them. Every structure has that same count, which stay whole on the slab but are arranged anew, and its energy is taken against the layer alone, as its own search arranged it, which needn't be the lowest way. What is added can squeeze the spectators into the rest of a small cell, which can cost more than on a wide face at this coverage. Only a metal atom that is added, bare or in a complex, may bond to spectators, and not if one of its ligands is their like. Any other bond to one counts as another species, and so as another step. Whether such a layer would form, or last at a process's temperature, isn't tested here. Each reactant and product is at its lowest found, in a cell of its own with the whole layer. But Rh(acac)(cod)* was sought by landing the free molecule, so a lower form may lie behind a barrier. A path may pass through such a form, and the values still count from the given one.", "the_layer_alone_in_rev-vdW-DF2": {"copies_by_their_bonds": {"O to 3 Rh": 8}}, "search": "The learned potential PET-MAD began 64 scans, tried tops in 96 further arrangements of the spectators, and refined the lowest. Another search began from a low pose of Rh(acac)(cod)* that DFT had relaxed. DFT tried only the lowest few paths, and a lower one may exist. Moves between sites, of the spectators too, are taken to be faster than the step.", "known_errors": ["Against 15 barriers of small molecules on Ru, Rh, Ir and NiAl, derived from measurements (three are those of functionals that match molecular beams, one of them RPBE), the mean absolute error was 0.41 eV (46% of the mean size) in rev-vdW-DF2, 0.50 (55%) in r²SCAN+rVV10, 0.35 (39%) in optB88-vdW and 0.16 (18%) in RPBE. On average rev-vdW-DF2 put the 7 from the gas 0.56 eV (77%) too low, the 5 splittings on the surface 0.29 eV (31%) too low and the 3 recombinations 0.28 eV (22%) too high. In rev-vdW-DF2, 29 differences between them of over 0.2 eV (0.87 on average) were 58% off, and 86% had the right sign. So rev-vdW-DF2 missed our pass mark (0.2 eV and 25%, with differences under 50% off and 85% right in sign). RPBE met it. Trends between faces are barely tested. No measured case had a halogen, a precursor or a large ligand, or was on Mo or a silicide.", "In all 26 whole reactions that were checked against tabulated enthalpies (of metal halides, carbonyls and RuO₄), all four methods put the way from the gaseous precursor to the film too far uphill, by a mean 1.6 to 1.9 eV a molecule (47% to 57% of the mean size). Their spread doesn't show this error, and how it's shared among the steps is unknown.", "That check is of clean faces. Among spectators only two values were checked, water's binding among O on Ru and CO's barrier to burning among O on Rh (with 0.44 of a layer, against the measured 0.5), and the mean absolute error was 0.18 eV (20% of the mean size) in rev-vdW-DF2, 0.33 (37%) in r²SCAN+rVV10, 0.18 (21%) in optB88-vdW and 0.27 (30%) in RPBE. These are too few for a pass.", "A lower arrangement may exist. A fragment that is no step's reactant has seldom had such a start.", "Of 161 random states and tops on covered faces, a search twice as long from another seed found one lower by over 0.1 eV for 29 (18%), by 1.12 eV at most, and only a higher one for 25. It found one for 1 of the 2 that had none.", "In 14 random cases with no spin in the narrower cells, VASP's r²SCAN+rVV10 gave the saddles' heights over their two ends within 0.008 eV of this program's on average (1.0% of their mean size), and 0.04 eV at worst."], "outcome": "The top is a saddle that was converged on DFT's forces, with a negative curvature along its mode. DFT relaxations from its two sides gave the structures before and after it. Those could stop at 0.05 eV/Å, so either may be a shelf and no true minimum. It's the highest point of a path of several stages, not all of which DFT followed.", "top_above_the_reactants_eV": {"covered": {"rev-vdW-DF2": 1.63, "r²SCAN+rVV10": 1.75, "optB88-vdW": 1.57, "RPBE": 1.44, "range": "0.31 eV, 19% of their mean size (0.18 eV without RPBE)"}, "clean": {"rev-vdW-DF2": 1.28, "r²SCAN+rVV10": 1.39, "optB88-vdW": 1.22, "RPBE": 1.15}}, "rates": {"about": "By transition-state theory, at kT/h over the highest in free energy of the top and the two sides, with no tunnelling, diffusion or count of equivalent paths. Where two fragments meet, a constant is per site, and is to be multiplied by both coverages. The adsorbate's atoms vibrate harmonically on a rigid slab, with imaginary modes and those under 50 cm⁻¹ raised to that, which understates the entropy of what is loosely bound. They leave out the layer's own vibrations and the entropy of its arrangements. The products apart have no energy here, so no rise to them is counted.", "°C": [200, 300, 400], "forward": {"rev-vdW-DF2_zero_point_change_to_the_top_eV": -0.04, "rev-vdW-DF2_prefactor_over_the_top_at_300_°C_per_s": "5.9e+12", "log10_rate_constant_per_s": {"rev-vdW-DF2": [-4.2, -1.2, 0.9], "r²SCAN+rVV10": [-5.5, -2.3, 0.0], "optB88-vdW": [-3.5, -0.7, 1.4], "RPBE": [-2.2, 0.4, 2.3], "range": [3.3, 2.7, 2.3], "range_without_RPBE": [2.0, 1.6, 1.4]}}}, "in_rev-vdW-DF2": {"apart": {"Rh(acac)(cod)*": "Rh to 2 Rh; C to 1 Rh (×3); O to 1 Rh (×2)", "O*": "O to 3 Rh"}, "along_the_path": {"before": {"eV_against_the_top_on_the_structures_mesh": -0.42, "parting_Rh1–O7_Å": 2.11, "forming_C10–O36_Å": 2.87, "bonded": "Rh to 1 Rh; C to 1 Rh (×2); O to 1 Rh (×2); O to 3 Rh"}, "top": {"eV_against_the_top_on_the_structures_mesh": 0.0, "parting_Rh1–O7_Å": 2.12, "forming_C10–O36_Å": 2.23, "bonded": "Rh to 1 Rh; C to 1 Rh (×2); O to 1 Rh (×2); O to 2 Rh"}, "after": {"eV_against_the_top_on_the_structures_mesh": -0.9, "parting_Rh1–O7_Å": 2.1, "forming_C10–O36_Å": 1.39, "bonded": "Rh to 1 Rh; C to 1 Rh (×2); O to 1 Rh (×3)"}}, "at_the_top": {"bonds_to_the_slab_Å": {"Rh1–Rh(s)": [2.94], "C6–Rh(s)": [2.18], "O7–Rh(s)": [2.12], "C8–Rh(s)": [2.17], "O15–Rh(s)": [2.17], "O36–Rh(s)": [1.94, 2.01]}, "own_bonds_Å": {"C2–C6": 1.51, "Rh1–O7": 2.12, "C6–O7": 1.37, "C6–C8": 1.46, "C8–C10": 1.46, "C10–C11": 1.5, "Rh1–O15": 2.13, "C10–O15": 1.3, "Rh1–C16": 2.11, "Rh1–C18": 2.13, "C16–C18": 1.42, "C18–C20": 1.51, "C20–C23": 1.54, "Rh1–C26": 2.16, "C23–C26": 1.52, "Rh1–C28": 2.1, "C26–C28": 1.41, "C28–C30": 1.51, "C16–C33": 1.52, "C30–C33": 1.54}, "bader_charge_e": -0.62, "bader_charges_e": {"Rh1": 0.63, "C2": 0.02, "C6": 0.5, "O7": -1.02, "C8": -0.09, "C10": 0.77, "C11": 0.04, "O15": -1.08, "C16": -0.07, "C18": -0.07, "C20": 0.04, "C23": 0.05, "C26": -0.08, "C28": -0.07, "C30": 0.05, "C33": 0.05, "O36": -0.75}, "work_function_eV": {"the_layer_alone": 6.08, "with_it": 4.35}, "wavenumbers_cm-1": "250i 43 57 67 76 91 99 124 151 162 172 179 202 217 226 237 244 260 265 269 296 327 336 365 375 378 406 429 439 466 479 495 502 534 555 572 627 670 677 770 775 805 814 815 856 857 864 877 906 945 949 958 963 972 980 987 989 1001 1049 1069 1100 1128 1149 1166 1180 1191 1209 1213 1224 1262 1283 1292 1297 1316 1339 1342 1346 1355 1365 1377 1394 1411 1416 1416 1421 1436 1441 1458 1468 2695 2870 2875 2900 2912 2919 2926 2939 2949 2958 2975 2995 3008 3025 3027 3031 3038 3040 3055", "to_the_nearest_spectators_Å": ["H27–O(l) 2.59", "H4–O(l) 2.68", "H27–O(l) 2.81"], "structure_Å": "Rh1 0.00 0.00 2.72; C2 1.62 -3.90 2.79; H3 2.62 -3.79 2.34; H4 1.31 -4.95 2.76; H5 1.72 -3.58 3.85; C6 0.61 -2.99 2.12; O7 1.06 -1.70 2.04; C8 -0.80 -3.33 2.24; H9 -1.00 -4.31 2.69; C10 -1.79 -2.30 2.59; C11 -2.60 -2.49 3.84; H12 -3.43 -1.77 3.86; H13 -3.00 -3.51 3.88; H14 -1.96 -2.34 4.72; O15 -1.70 -1.11 2.07; C16 1.51 0.34 4.16; H17 2.09 -0.59 4.17; C18 1.73 1.20 3.06; H19 2.51 0.90 2.34; C20 1.41 2.68 3.08; H21 1.53 3.05 2.03; H22 2.18 3.24 3.64; C23 -0.01 2.99 3.55; H24 -0.38 3.89 3.03; H25 -0.02 3.24 4.62; C26 -0.97 1.84 3.29; H27 -1.76 2.04 2.57; C28 -1.23 0.81 4.22; H29 -2.19 0.31 4.13; C30 -0.56 0.65 5.57; H31 -1.00 1.35 6.30; H32 -0.79 -0.36 5.94; C33 0.97 0.82 5.49; H34 1.45 0.25 6.30; H35 1.25 1.87 5.65; O36 -3.62 -2.72 1.40; Rh(s) -0.16 1.00 -0.05; Rh(s) -0.18 -3.60 0.19; Rh(s) 1.23 -1.34 -0.04; Rh(s) -1.49 -1.27 -0.09; Rh(s) -4.22 -1.42 -0.01; Rh(s) -2.83 -3.66 -0.11; O(l) -2.76 4.02 1.23; O(l) -0.04 -6.72 1.28; O(l) -4.20 1.58 1.23"}}, "notes": ["Some of the clean face's values are from a cell of another width."], "doubts": ["Some of these results are doubtful; see the notes after them."], "notes_on_the_results": {"doubts": ["Past the top the new bond has formed, but the products are still joined. DFT didn't follow the rest of the way, so the barrier may be too low.", "On the clean face, past the top the new bond has formed, but the products are still joined. DFT didn't follow the rest of the way, so the barrier may be too low."]}, "run_times": ["a search for a fragment's layers with the learned potential PET-MAD (133 atoms): 1,316 s on 16 vCPUs (AMD EPYC).", "anneals by molecular dynamics, and relaxations with a learned potential, and not DFT (108 atoms): 112 s on one shared H100.", "relaxations with a learned potential, and not DFT (108 atoms): 1 s on one shared H100.", "rev-vdW-DF2 relaxation of a slab in our DFT code, 4 runs (108 atoms): 73 to 109 s each on 16 vCPUs (AMD EPYC).", "rev-vdW-DF2 single point on a slab in our DFT code, with a search for lower electronic states, 4 runs (108 to 144 atoms): 47 to 2,007 s each on 16 vCPUs (AMD EPYC, Intel Xeon).", "a search for a fragment's poses with the learned potential PET-MAD (135 atoms): 2,110 s on 16 vCPUs (AMD EPYC).", "a search for a step's saddles with the learned potential PET-MAD, 3 runs (136 to 144 atoms): 6,342 to 16,964 s each on 16 vCPUs (AMD EPYC, Intel Xeon).", "a search for a fragment's poses among spectators with the learned potential PET-MAD (143 atoms): 2,056 s on 16 vCPUs (AMD EPYC).", "rev-vdW-DF2 search for a saddle and its ends in our DFT code, with the learned potential PET-MAD choosing the steps, 2 runs (144 atoms): 6,792 to 11,358 s each on 16 vCPUs (AMD EPYC, Intel Xeon).", "r²SCAN+rVV10 single point on a slab in our DFT code, with a search for lower electronic states, 2 runs (108 to 144 atoms): 278 to 933 s each on 16 vCPUs (AMD EPYC, Intel Xeon).", "optB88-vdW single point on a slab in our DFT code, with a search for lower electronic states, 2 runs (108 to 144 atoms): 90 to 378 s each on 16 vCPUs (AMD EPYC, Intel Xeon).", "RPBE single point on a slab in our DFT code, with a search for lower electronic states, 2 runs (108 to 144 atoms): 76 to 198 s each on 16 vCPUs (AMD EPYC, Intel Xeon).", "rev-vdW-DF2 force constants of an adsorbate by finite differences in our DFT code, 6 runs (144 atoms): 1,781 to 4,167 s each on 16 vCPUs (Intel Xeon)."]}